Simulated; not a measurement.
{"formula": "Si3N4", "space_group": "P31c", "property": "point defect", "of": {"defect": "Ga on Si's site", "site": ["Si", "6c", 0.0863, 0.8329, 0.2921]}, "method": {"name": "HSE06 supercell at one k-point, with the atoms relaxed from where r²SCAN left them after a search in PBEsol, and corrected for its size, with r²SCAN's changes of energy in a larger supercell of 168 atoms", "program": "VASP 6.6.1, with our DFT code for the band gap and the permittivities, and pydefect 0.10.1 for the correction", "known_error": "Only two deep acceptors' levels were checked, which were 0.06 and 0.13 eV deeper than measured; it binds localised holes less deeply than our study in r²SCAN, by up to 2 eV in the widest gaps; those tests had no larger supercell and no relaxation in the hybrid. This method failed a later check on impurities of many sorts, though it would have passed without the cases in Ge. It missed 11 of 52 measured levels, and we allowed at most a fifth. With each missed one put at a band edge, it was off by 17% of the gap on average, and a guess of mid-gap by 24%. That leaves out 54 more, which it hadn't settled or hadn't been run for. Of the 33 in hosts other than Ge it missed 2, and was off by 9%, against that guess's 24%."}, "notes": ["The remaining notes are on the crystal's structure and ground state.", "The gap in r²SCAN is typically 20 to 30% too narrow, by our tests."], "caution": "Some of these results are doubtful; see the notes after them.", "values": {"host_band_gap_eV": 6.13, "stable_charges": [0, -1], "further_charges_may_be_stable": true, "transition_levels": [{"charges": "0/-1", "above_valence_band_eV": 0.79, "below_conduction_band_eV": 5.35}], "capture_of_a_carrier": {"charge_before": 0, "captures": "electron", "zero_phonon_line_eV": 5.35, "relaxation_energy_eV": 0.82, "mean_phonon_energy_meV": 87, "huang_rhys_factor": 9.5, "classical_barrier_to_nonradiative_capture_eV": 6.22, "emission_peak_if_radiative_eV": 4.52, "emission_width_at_300_K_eV": 0.65}}, "structure": {"cell": {"a": 7.752, "c": 5.62}, "sites": [["Si", "6c", 0.082, 0.5125, 0], ["Si", "6c", 0.0863, 0.8329, 0.2921], ["N", "2a", 0, 0, 0.2927], ["N", "2b", "1/3", "2/3", 0.9444], ["N", "6c", 0.0034, 0.6852, 0.0386], ["N", "6c", 0.0455, 0.3902, 0.2727]], "relaxed_in": "r²SCAN", "starting_structure": "a calculated one from the Materials Project"}, "ground_state": {"method": "r²SCAN", "program": "our DFT code", "energy_above_hull_meV_per_atom": 0, "magnetic_order": "none"}, "notes_on_the_results": {"notes": ["Charges from +1 to −1 were calculated, in a supercell of 84 atoms whose images lie 9.6 Å apart. There, at one mean-value k-point, away from Γ, VASP relaxed 35 defect structures with PBEsol, and then, with r²SCAN, the best at each charge that the defect held. A relaxation stops, often at its first step in the second functional, once it is predicted to gain under 4 meV more in the first or 8 meV in the second, and that gain is counted. One that runs out of steps may have up to 50 meV left. The size correction (after Kumagai and Oba) uses a static permittivity of 7.6 to 7.8 by axis. Each of two sites of Si had its own search through the charges. The numbers here are for the site Si2, on which the defect costs least in r²SCAN, to within 0.05 eV, at a charge of 0.", "VASP then relaxed the perfect cell and four of the defect's structures in HSE06, on the same lattice. The perfect cell's atoms moved by up to 0.01 Å, which gained 0.00 eV, and the defect's structures were given the same moves beforehand. The valence-band top is the perfect cell's highest level, moved by r²SCAN's step from its k-point to the true top, and the gap of 6.1 eV is HSE06's by our DFT code.", "With r²SCAN, VASP also relaxed the states that are stable or nearly so in a larger supercell, of 168 atoms whose images lie 13.4 Å apart, and corrected them likewise. That changed their energies by 0.00 eV at 0 and 0.00 eV at −1. HSE06 wasn't run in that cell, and its energies at those charges are given the same changes.", "As the Fermi level rises through the gap, the defect's charge goes from 0 to −1. (0/−1) lies 0.79 eV above the valence-band top and 5.35 eV below the conduction-band bottom. No positive state was found to be stable in the gap (but no starting structure put a second hole into the first one's distortion).", "Counting from the valence-band top, the study from r²SCAN's energies, in the same gap, has (0/−1) at 1.14 eV. That study's energy at a charge of 0 isn't plain r²SCAN's, whose self-interaction tends to spread a carrier. The trapped hole's energy is taken from its orbital, as calculated in the same structure without that carrier.", "At a charge of −1, it has 4 N at 1.86 to 1.89 Å, where Si had 4 N at 1.73 Å. At a charge of 0, with one unpaired electron and 57% of the atoms' spin on one N, it has 4 N at 1.83 to 1.93 Å, where Si had 4 N at 1.73 Å.", "The defect's own relaxation in HSE06 gained 0.12 eV at +1, 0.05 eV at 0 and 0.00 eV at −1. With self-interaction taken out, the study in r²SCAN traps a hole 1.14 eV from the valence-band top, at a charge of 0. Methods can differ by half an eV or more on such a carrier, even on one structure.", "At a charge of 0 the defect can capture an electron from the conduction-band bottom, which frees 5.35 eV. The atoms then move, by 1.3 amu^½ Å in mass-weighted distance, and give 0.82 eV to phonons, so the emission peaks at 4.52 eV. Of that relaxation, 0.22 eV is the correction for the cell's size, mostly for the ions' polarisation beyond it. The motion and its forces are only those within the cell. By the forces that set off that motion, the phonons' mean energy is 87 meV, and so the Huang–Rhys factor is 9.5. That makes the band 0.63 eV wide at half its height in the cold, and 0.65 eV at 300 K. The two states' parabolas cross 6.2 eV up, which is the classical barrier to capture without light. Any error in HSE06's gap passes into these energies. Stiff modes rule the phonons' mean energy, so the Huang–Rhys factor is a lower bound. In our one test, HSE06 put the emission of C in GaN 0.6 eV too low.", "The levels on the other site are only for information, and are from r²SCAN's energies in the first supercell, counted from HSE06's valence-band top. On Si1 it costs 0.02 eV more in mid-gap, and has (0/−1) at 1.01 eV.", "No charge more negative than −1 was calculated, so any level at which this Ga takes electrons into its own s shell is missing. Only the nearest neighbours are listed, so longer bonds may be left out. An element's sites are numbered in the order in which the structure lists them.", "HSE06 often makes so wide a gap too narrow, by a few tenths of an eV or, in the widest, by over 2 eV, so levels may lie further from one edge or both than is given, and one just inside the true gap may be missed.", "Another form of this crystal is 3 meV per atom lower, so this one may be unstable to a distortion that this supercell can't hold.", "The functionals r²SCAN, HSE06 and DD-RSH-CAM agree that this defect can turn negative (an acceptor level), but not on whether it can also turn positive (a donor level): in r²SCAN and HSE06 it is stable at a charge of 0 and −1; in DD-RSH-CAM at +1, 0 and −1. A level counts here however deep it is, and needn't dope the crystal. Further charges may be stable in each. The one level that can be compared is (0/−1): r²SCAN, HSE06 and DD-RSH-CAM put it 19%, 13% and 21% of the way up their gaps, and differ by 8% of the gap. These results aren't independent: each hybrid starts from r²SCAN's structures and spins and tries no other charge, and r²SCAN takes HSE06's band edges.", "Across a series of dopants on Si's site in this crystal, r²SCAN, HSE06 and DD-RSH-CAM mostly agree on the trend of the levels that all three give as values. Among 11 dopants, 38 pairs of those levels have the same charges and lie at least 5% of the gap apart in some functional, and all three put 37 of these pairs in the same order. That leaves out any level that one of them doesn't settle, on which they may agree less. On whether a dopant can turn positive, negative, both or neither anywhere in the gap, they agree for 6 of the 7 whose stable charges all three give."]}, "run_times": {"this_property": ["Our DFT code, r²SCAN single point (28 atoms, 36 k-points): 8 s on 4 vCPUs (AMD EPYC).", "Our DFT code, HSE06 single point with band energies (28 atoms, 24 k-points, bands at 1 k-point): 51 s on 16 vCPUs (AMD EPYC).", "Our DFT code, r²SCAN single point with band energies (28 atoms, 80 k-points, bands at 4 k-points): 10 s on 4 vCPUs (AMD EPYC).", "Our DFT code, r²SCAN DFPT Γ-point phonons, permittivity and Born charges with their ground state (28 atoms, 36 k-points, further k-points of its own for the field's response): 52 s on 16 vCPUs (AMD EPYC).", "pydefect, finite-size charge corrections, 49 runs: 2 to 6 s each on 4 vCPUs (AMD EPYC), summing to 2.3 min.", "Its runs, timed or not, include those on the perfect crystal, and the semilocal search for the defect's structures."]}}